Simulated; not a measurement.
{"formula": "AgAu2PS4", "space_group": "I222", "property": "second-order optical susceptibility", "method": {"name": "r²SCAN perturbation theory to third order, for the electrons at low frequency with the ions held, on the structure from r²SCAN+rVV10", "program": "The DFT code, with our own scripts for the figures over directions", "known_error": "In our tests on CdTe, ZnGeP₂, GaAs and ZnO, whose gaps in r²SCAN are under 1.5 eV, the largest entries were 1.2, 1.2, 1.35 and 3.2 times those measured with infrared light (ZnO's by Zu et al., arXiv:2304.14532), and a smaller entry was far rougher."}, "notes": ["The response has local fields but no excitons, and keeps r²SCAN's own gap, which is about 1.5 eV on its k-mesh, though a mesh can miss the band edges.", "d is half of χ⁽²⁾, in Voigt's notation with x, y and z along a, b and c. Symmetry, and Kleinman's at low frequency, gives the entries that aren't listed, and all change sign in the inverted crystal.", "A powder's d is Kurtz and Perry's root mean square over orientations, which ignores phase matching. The largest d is a size, without its sign.", "The values leave out spin–orbit coupling.", "The remaining notes are on the crystal's structure and ground state.", "r²SCAN+rVV10 puts Cu's and Ag's filled d levels too high, so such a compound's gap is typically 0.6 to 1.1 eV too narrow, and can close.", "With spin–orbit coupling a gap in r²SCAN+rVV10 is usually too narrow, so it needn't be nearer the real one than the gap without."], "caution": "Some of these results are doubtful; see the notes after them.", "values": {"powder_d_pm_per_V": 16.8, "largest_d_with_pump_and_harmonic_polarised_alike_pm_per_V": 23.0, "light_polarised_for_that_d": "at θ = 55° from z and φ = 45° from x", "d_pm_per_V": {"d14": 19.9}, "refractive_indices_for_light_polarised": {"along a": 2.751, "along b": 2.729, "along c": 2.348}, "miller_ratio_pm_per_V": 0.084}, "structure": {"cell": {"a": 6.026, "b": 6.352, "c": 8.967}, "sites": [["Ag", "2a", 0, 0, 0], ["Au", "4h", 0.5, 0.2561, 0], ["P", "2d", 0, 0.5, 0], ["S", "8k", 0.1847, 0.3118, 0.8558]], "relaxed_in": "r²SCAN+rVV10", "starting_structure": "a calculated one from the Alexandria database"}, "ground_state": {"method": "r²SCAN+rVV10", "program": "dft", "energy_above_hull_meV_per_atom": 40, "magnetic_order": "none"}, "notes_on_the_results": {"notes": ["Miller's ratio is the powder's d over the cube of the mean linear susceptibility. The run bounds its own numerical error at 0.02 pm/V in an entry of d.", "A vibration at Γ is imaginary, at 56i cm⁻¹, so in r²SCAN+rVV10 the crystal would distort, unless zero-point motion or heat holds it. The values are for the structure as it stands."]}, "run_times": {"this_property": ["r²SCAN DFPT Raman tensors and χ⁽²⁾ with their ground state (8 atoms, 4×4×4 k-mesh, 6×6×6 k-mesh for the density and further k-points of its own for the field's response): 2.4 min on 16 vCPUs (AMD EPYC)."]}}